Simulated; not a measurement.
{"material": "amorphous SiO₂/largely crystalline HfO₂ with an oxide layer of 75% Ti and 25% Bi", "family": "dipole layers between amorphous silica and largely crystalline hafnia", "design": {"dopant": "Ti", "codopant": "Bi", "share": 25}, "added_cations_1e14_per_cm2": {"Bi": 1.81, "Ti": 5.44}, "method": "Learned potentials made this structure. NEP89 quenched the two films, and PET-MAD relaxed them, and then, with every mass set to 25 u, melted the middle of the stack at 5000 K, held it at 3200 K for 4.5 ps, cooled it to 1400 K in 9 ps and then to 100 K, and relaxed it. r²SCAN at 500 eV (PAW, Γ point, dipole correction) then relaxed it for up to 12 steps, towards 0.12 eV/Å. Atoms tagged 0 stayed where the potentials put them, and those tagged 2 moved as one body. The undoped stacks' and crystalline oxides' values were calculated beforehand in the DFT code, with the same PAW files. A threshold shift is the vacuum step of a blank, which is the same stack with a layer of HfO₂, less this stack's.", "check_against_measurements": "This method missed its check: for six elements, differences between mean shifts were 0.32 V off, where 0.25 was allowed and predicting no change gives 0.44. That supports a large change's direction, and not its size. The other quantities are unchecked. No measured shift was compared for Bi. Measured with Ti alone, in other stacks: about +0.25 V for 1 nm of its oxide (Maeng et al., Applied Physics Letters 96, 082905, 2010).", "limits": "There is no silicon channel, gate metal or fixed charge, and the layer was put at the interface by hand. The potentials have no explicit long-range electrostatics. PET-MAD's energies favour large dipoles more than r²SCAN's do, so it probably exaggerates differences between layers. The slab's free faces can set its gap. The melt's height is fixed by an assumed volume for each oxide, which the added thickness mostly repeats.", "note": "This is one small glass. Its step scatters from glass to glass by 0.6 to 1.2 V, depending on the layer, so only the mean of many is a prediction. A state's shares are as the DFT code divides it among the atoms, and another division would give other shares.", "zero_of_the_shifts": "The blank only adds HfO₂ to HfO₂, which should shift nothing, yet its vacuum step lies 0.26 ± 0.05 V from that of the stack with no layer, for an unknown cause. So the zero of these shifts is unsure by about that much, and those from the blank were mostly more negative than the measured ones.", "threshold_shift_of_all_cells_V": {"mean": -0.28, "standard_error": 0.057, "cells": 126, "mean_from_the_stack_with_no_layer": -0.018}, "r2SCAN": {"vacuum_step_hafnia_less_silica_eV": -1.686, "slab_gap_eV": 3.519, "highest_filled_state_shares": {"Si": 0.0, "O": 0.95, "Hf": 0.04, "Ti": 0.0, "Bi": 0.0}, "lowest_empty_state_shares": {"Si": 0.0, "O": 0.19, "Hf": 0.04, "Ti": 0.76, "Bi": 0.0}, "threshold_shift_V": -0.335, "largest_force_left_eV_per_angstrom": 0.092, "dopants": {"Bi": {"effective_coordination_number": 3.39, "oxygen_bond_angstrom": 2.192, "share_of_its_oxygens_on_Si": 0.0, "share_of_its_oxygens_on_Hf": 0.43}, "Ti": {"effective_coordination_number": 4.3, "oxygen_bond_angstrom": 1.857, "share_of_its_oxygens_on_Si": 0.35, "share_of_its_oxygens_on_Hf": 0.5}}, "Si_O_Si_bridges": 43, "oxygens_on_one_Si": 10, "O_O_bonds": 0}, "structure_from_the_learned_potentials": {"cell_angstrom": [10.5, 10.5, 29.0], "elements": "Si O O Si O O Si O O O O O O O O O O O Si Si O Si O O O O Si Si O O Si O O Si Si O Si O Si Si O O O O Si Si O O O O O O O Si Si O O O Si Si Si O O Si O O O Si O O O Si O Hf Hf O Hf O O O Hf O O Hf O O O O O O Hf Hf Hf O O O O Hf O Hf Hf O O Hf Hf O O Hf O Hf Hf O Hf O Hf O Hf O O O O O Hf O O Hf O O O Hf O O O O O O O O O O O Hf O Hf O Ti Bi Ti O O O O O O Bi O O O O Ti O Ti O O Ti O Ti", "tags": "11011001011100100110111101100100010001010000011110010010001101101000101011122212211221222112121122221112122112222112111122112212112121122122111211111111111111111111111", "positions_angstrom": [[5.186, 9.421, 10.911], [3.508, 6.741, 9.655], [6.627, 9.704, 5.336], [1.08, 1.194, 11.121], [9.086, 5.942, 11.723], [6.718, 4.893, 7.53], [4.509, 2.993, 8.243], [5.888, 2.913, 9.077], [7.6, 8.615, 7.628], [8.485, 5.586, 14.478], [5.647, 4.497, 14.151], [6.624, 9.044, 10.216], [5.556, 5.339, 5.193], [1.045, 4.351, 5.854], [4.116, 9.823, 9.767], [8.348, 3.036, 8.193], [1.243, 9.675, 5.467], [7.478, 4.6, 10.161], [1.979, 5.227, 12.166], [0.204, 8.68, 6.243], [4.25, 8.25, 11.532], [9.992, 1.733, 13.533], [5.145, 0.177, 11.948], [6.563, 0.583, 15.457], [4.457, 6.346, 7.312], [0.156, 0.796, 12.389], [2.883, 7.636, 10.836], [7.862, 9.688, 6.413], [9.864, 2.401, 6.156], [9.931, 4.914, 9.411], [4.021, 10.445, 8.353], [7.293, 3.114, 5.745], [2.915, 6.08, 5.22], [0.642, 3.856, 9.656], [3.371, 5.82, 8.375], [4.822, 3.277, 6.664], [7.117, 3.914, 8.774], [0.876, 0.231, 9.842], [1.555, 5.878, 6.109], [8.714, 5.647, 10.204], [3.652, 4.265, 8.792], [3.831, 10.454, 5.232], [1.917, 5.953, 7.69], [3.85, 1.557, 8.442], [6.113, 4.17, 6.191], [3.785, 0.74, 12.721], [8.132, 6.927, 9.445], [0.807, 5.284, 13.328], [8.584, 1.089, 13.957], [1.891, 1.73, 6.085], [5.171, 9.845, 7.371], [4.19, 1.971, 13.715], [8.015, 0.734, 6.901], [0.844, 2.901, 6.59], [8.057, 0.102, 15.102], [9.223, 9.119, 5.735], [2.683, 10.059, 7.517], [0.941, 3.118, 8.203], [0.387, 9.246, 9.44], [7.887, 8.505, 9.266], [2.395, 0.167, 6.03], [2.332, 6.791, 12.079], [9.098, 0.236, 16.401], [8.362, 2.306, 6.722], [1.527, 8.339, 10.204], [4.749, 7.971, 5.313], [0.517, 7.113, 5.852], [4.431, 6.442, 5.698], [9.284, 9.163, 9.837], [0.293, 8.938, 7.85], [0.444, 2.597, 10.637], [5.069, 9.499, 5.772], [1.006, 9.006, 15.289], [6.16, 2.227, 16.47], [8.978, 0.307, 18.51], [3.704, 9.062, 21.988], [4.822, 7.314, 22.276], [6.187, 0.311, 23.749], [7.575, 3.734, 19.606], [3.703, 5.567, 21.988], [4.82, 0.313, 22.274], [10.256, 5.572, 18.366], [2.436, 7.213, 20.008], [7.485, 9.056, 23.377], [3.704, 2.065, 21.986], [7.568, 7.25, 20.013], [8.955, 5.56, 21.988], [6.231, 2.057, 21.79], [8.63, 0.307, 23.799], [0.587, 1.819, 14.748], [9.034, 7.31, 18.523], [2.237, 9.061, 23.381], [1.215, 5.512, 19.718], [3.38, 3.814, 23.8], [7.763, 5.735, 18.023], [4.595, 3.521, 16.294], [8.629, 3.805, 23.798], [4.819, 3.815, 22.274], [8.634, 7.308, 23.805], [7.482, 2.056, 23.375], [3.842, 10.468, 18.281], [2.512, 5.705, 17.918], [10.309, 4.01, 16.365], [2.234, 2.063, 23.376], [3.797, 3.883, 18.248], [0.938, 3.813, 23.75], [8.956, 9.056, 21.988], [1.215, 9.067, 19.65], [5.056, 8.815, 18.248], [10.074, 7.308, 22.28], [10.07, 3.808, 22.275], [0.985, 9.052, 21.797], [7.485, 5.557, 23.377], [7.869, 9.028, 18.207], [6.485, 9.01, 19.714], [3.386, 7.315, 23.807], [1.097, 2.164, 19.59], [10.376, 7.417, 20.116], [2.357, 4.163, 15.355], [2.615, 8.744, 18.168], [6.233, 9.054, 21.793], [6.192, 7.308, 23.75], [6.373, 1.983, 19.711], [2.399, 3.837, 19.801], [6.188, 3.811, 23.748], [2.234, 5.563, 23.38], [5.063, 0.231, 20.09], [0.981, 2.057, 21.792], [10.353, 3.809, 20.135], [9.003, 3.956, 18.068], [6.232, 5.558, 21.792], [5.06, 3.771, 20.017], [0.982, 5.557, 21.794], [2.148, 2.567, 17.679], [3.511, 0.03, 16.322], [3.38, 0.314, 23.799], [8.954, 2.056, 21.985], [5.038, 7.274, 20.17], [0.943, 7.308, 23.756], [0.939, 0.313, 23.75], [10.359, 0.295, 20.119], [6.452, 5.52, 19.643], [3.284, 7.502, 15.537], [10.07, 0.307, 22.275], [9.535, 3.195, 13.005], [1.144, 2.938, 16.09], [1.603, 6.198, 15.898], [9.862, 8.929, 16.023], [10.381, 9.17, 18.081], [2.639, 1.219, 11.63], [7.452, 1.702, 17.957], [10.074, 2.098, 18.228], [4.956, 5.672, 18.229], [2.301, 0.413, 19.512], [6.771, 5.605, 15.612], [7.487, 3.733, 16.43], [4.914, 1.91, 18.162], [9.54, 7.272, 16.509], [3.188, 4.379, 12.792], [2.831, 9.267, 15.209], [7.597, 0.31, 20.03], [3.796, 7.275, 18.71], [8.431, 9.062, 14.78], [3.191, 9.999, 13.587], [9.509, 4.977, 13.196], [1.63, 4.751, 10.635], [4.052, 3.719, 14.27]]}, "structure_after_r2SCAN": {"cell_angstrom": [10.5, 10.5, 29.0], "elements": "Si O O Si O O Si O O O O O O O O O O O Si Si O Si O O O O Si Si O O Si O O Si Si O Si O Si Si O O O O Si Si O O O O O O O Si Si O O O Si Si Si O O Si O O O Si O O O Si O Hf Hf O Hf O O O Hf O O Hf O O O O O O Hf Hf Hf O O O O Hf O Hf Hf O O Hf Hf O O Hf O Hf Hf O Hf O Hf O Hf O O O O O Hf O O Hf O O O Hf O O O O O O O O O O O Hf O Hf O Ti Bi Ti O O O O O O Bi O O O O Ti O Ti O O Ti O Ti", "tags": "11011001011100100110111101100100010001010000011110010010001101101000101011122212211221222112121122221112122112222112111122112212112121122122111211111111111111111111111", "positions_angstrom": [[5.137, 9.322, 10.926], [3.447, 6.709, 9.673], [6.627, 9.704, 5.336], [1.035, 1.073, 11.087], [9.041, 5.814, 11.779], [6.718, 4.893, 7.53], [4.509, 2.993, 8.243], [5.889, 2.912, 9.072], [7.6, 8.615, 7.628], [8.39, 5.102, 14.474], [5.512, 4.027, 14.216], [6.59, 8.955, 10.241], [5.556, 5.339, 5.193], [1.045, 4.351, 5.854], [4.132, 9.821, 9.769], [8.348, 3.036, 8.193], [1.243, 9.675, 5.467], [7.452, 4.61, 10.159], [1.933, 5.085, 12.201], [0.204, 8.68, 6.243], [4.173, 8.159, 11.515], [9.844, 1.377, 13.441], [5.043, -0.004, 12.06], [6.332, 0.216, 15.267], [4.457, 6.346, 7.312], [0.018, 0.547, 12.23], [2.79, 7.536, 10.878], [7.862, 9.688, 6.413], [9.864, 2.401, 6.156], [9.933, 4.856, 9.469], [4.021, 10.445, 8.353], [7.293, 3.114, 5.745], [2.915, 6.08, 5.22], [0.64, 3.785, 9.673], [3.371, 5.82, 8.375], [4.822, 3.277, 6.664], [7.117, 3.914, 8.774], [0.922, 0.18, 9.755], [1.555, 5.878, 6.109], [8.718, 5.616, 10.231], [3.652, 4.265, 8.792], [3.831, 10.454, 5.232], [1.917, 5.953, 7.69], [3.85, 1.557, 8.442], [6.113, 4.17, 6.191], [3.625, 0.451, 12.788], [8.209, 6.922, 9.465], [0.714, 5.065, 13.326], [8.459, 0.686, 13.862], [1.891, 1.73, 6.085], [5.171, 9.845, 7.371], [3.959, 1.626, 13.873], [8.015, 0.734, 6.901], [0.844, 2.901, 6.59], [7.832, -0.285, 14.973], [9.223, 9.119, 5.735], [2.683, 10.059, 7.517], [0.941, 3.118, 8.203], [0.359, 9.205, 9.438], [7.874, 8.486, 9.271], [2.395, 0.167, 6.03], [2.276, 6.658, 12.126], [8.773, -0.243, 16.351], [8.362, 2.306, 6.722], [1.435, 8.263, 10.268], [4.749, 7.971, 5.313], [0.517, 7.113, 5.852], [4.431, 6.442, 5.698], [9.254, 9.188, 9.825], [0.293, 8.938, 7.85], [0.453, 2.509, 10.642], [5.069, 9.499, 5.772], [0.69, 8.486, 15.267], [5.838, 1.753, 16.401], [8.582, -0.221, 18.478], [3.317, 8.528, 21.961], [4.434, 6.78, 22.25], [5.799, -0.223, 23.722], [7.181, 3.19, 19.528], [3.316, 5.033, 21.961], [4.432, -0.221, 22.247], [9.887, 5.091, 18.32], [2.06, 6.69, 20.02], [7.098, 8.522, 23.35], [3.317, 1.531, 21.959], [7.188, 6.731, 19.982], [8.567, 5.026, 21.961], [5.844, 1.523, 21.763], [8.242, -0.227, 23.772], [0.429, 1.371, 14.662], [8.644, 6.815, 18.498], [1.849, 8.527, 23.354], [0.836, 5.0, 19.688], [2.993, 3.281, 23.773], [7.394, 5.22, 18.0], [4.309, 3.117, 16.313], [8.242, 3.271, 23.771], [4.432, 3.282, 22.247], [8.247, 6.775, 23.778], [7.094, 1.522, 23.348], [3.446, 9.96, 18.25], [2.147, 5.226, 17.905], [10.046, 3.451, 16.386], [1.846, 1.529, 23.349], [3.446, 3.372, 18.236], [0.55, 3.279, 23.723], [8.569, 8.522, 21.961], [0.812, 8.554, 19.627], [4.656, 8.302, 18.225], [9.686, 6.774, 22.253], [9.682, 3.274, 22.248], [0.598, 8.518, 21.77], [7.097, 5.023, 23.35], [7.461, 8.516, 18.181], [6.088, 8.493, 19.685], [2.998, 6.781, 23.78], [0.711, 1.64, 19.567], [9.993, 6.897, 20.087], [2.096, 3.791, 15.355], [2.22, 8.229, 18.168], [5.845, 8.521, 21.766], [5.805, 6.775, 23.724], [5.977, 1.449, 19.663], [2.006, 3.313, 19.759], [5.8, 3.277, 23.722], [1.846, 5.03, 23.353], [4.664, -0.29, 20.051], [0.594, 1.523, 21.765], [9.969, 3.312, 20.097], [8.687, 3.445, 18.056], [5.845, 5.024, 21.765], [4.677, 3.234, 19.995], [0.595, 5.023, 21.768], [1.792, 2.027, 17.643], [3.148, -0.504, 16.281], [2.993, -0.22, 23.772], [8.566, 1.522, 21.958], [4.667, 6.763, 20.155], [0.555, 6.774, 23.728], [0.551, -0.221, 23.723], [9.967, -0.258, 20.096], [6.08, 4.994, 19.621], [2.978, 7.042, 15.431], [9.683, -0.227, 22.248], [9.442, 2.874, 12.965], [0.932, 2.483, 16.028], [1.3, 5.774, 15.852], [9.501, 8.443, 15.957], [9.988, 8.643, 18.044], [2.553, 1.048, 11.688], [7.015, 1.104, 17.897], [9.648, 1.571, 18.273], [4.586, 5.163, 18.24], [1.905, -0.096, 19.479], [6.663, 5.172, 15.617], [7.221, 3.215, 16.417], [4.52, 1.401, 18.1], [9.042, 6.82, 16.459], [3.108, 4.207, 12.852], [2.512, 8.804, 15.093], [7.212, -0.208, 20.013], [3.402, 6.76, 18.719], [8.166, 8.665, 14.639], [2.946, 9.672, 13.535], [9.415, 4.665, 13.14], [1.641, 4.652, 10.654], [3.858, 3.396, 14.325]]}, "run_times": ["melt and quench of 2 cells with the learned potential PET-MAD, 64 runs (167 atoms): 2,158 to 6,281 s each on 4 vCPUs (AMD EPYC, Intel Xeon).", "r²SCAN relaxation, 128 runs (167 atoms): 103 to 1,185 s each on 16 vCPUs (AMD EPYC, Intel Xeon).", "HSE06 single point, 4 runs (167 atoms): 488 to 725 s each on 16 vCPUs (AMD EPYC, Intel Xeon)."]}